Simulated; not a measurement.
{"material": "amorphous SiO₂/largely crystalline HfO₂ with an oxide layer of 50% Ba and 50% Mg, at 10.9×10¹⁴ cations/cm²", "family": "thinner and thicker dipole layers between amorphous silica and largely crystalline hafnia", "design": {"dopant": "Ba", "codopant": "Mg", "share": 50, "cations": 12}, "added_cations_1e14_per_cm2": {"Ba": 5.44, "Mg": 5.44}, "method": "Learned potentials made this structure. NEP89 quenched the two films, and PET-MAD relaxed them, and then, with every mass set to 25 u, melted the middle of the stack at 5000 K, held it at 3200 K for 4.5 ps, cooled it to 1400 K in 9 ps and then to 100 K, and relaxed it. r²SCAN at 500 eV (PAW, Γ point, dipole correction) then relaxed it for up to 12 steps, towards 0.12 eV/Å. Atoms tagged 0 stayed where the potentials put them, and those tagged 2 moved as one body. The undoped stacks' and crystalline oxides' values were calculated beforehand in the DFT code, with the same PAW files. A threshold shift is the vacuum step of a blank, which is the same stack with a layer of HfO₂, less this stack's. The blank's layer has as many cations as this one. What HSE06 adds to the blank is taken from a blank with eight. No cell was tested for whether bonds still join the silica to the hafnia.", "check_against_measurements": "At this dose the method failed its check. With La, Al and Y, mean shifts from the blank were 0.37 V off, where predicting no shift gives 0.29, though the three came out in the measured order. From the stack with no layer, which wasn't the check's zero, they were 0.20 V off. The measured values were interpolated or scaled from other doses, and the other elements and quantities are unchecked at this one. No measured shift was compared for Ba. Measured with Mg alone, in other stacks: −0.2 V (Ritzenthaler et al., ICICDT 2015) and −0.5 V (Sato et al., VLSI Symposium 2008), both at unknown doses.", "limits": "There is no silicon channel, gate metal or fixed charge, and the layer was put at the interface by hand. The potentials have no explicit long-range electrostatics. PET-MAD's energies favour large dipoles more than r²SCAN's do, so it probably exaggerates differences between layers. The slab's free faces can set its gap. The melt's height is fixed by an assumed volume for each oxide, which the added thickness mostly repeats.", "note": "This is one small glass. Its step scatters from glass to glass by 0.6 to 1.2 V, depending on the layer, so only the mean of many is a prediction. A state's shares are as the DFT code divides it among the atoms, and another division would give other shares.", "zero_of_the_shifts": "The blank only adds HfO₂ to HfO₂, which should shift nothing, yet its vacuum step lies 0.41 ± 0.05 V from that of the stack with no layer, for an unknown cause. So the zero of these shifts is unsure by about that much, and those from the blank were mostly more negative than the measured ones.", "threshold_shift_of_all_cells_V": {"mean": -1.386, "standard_error": 0.094, "cells": 127, "mean_from_the_stack_with_no_layer": -0.976}, "r2SCAN": {"vacuum_step_hafnia_less_silica_eV": -1.051, "slab_gap_eV": 3.821, "highest_filled_state_shares": {"Si": 0.04, "O": 0.95, "Hf": 0.0, "Ba": 0.0, "Mg": 0.01}, "lowest_empty_state_shares": {"Si": 0.0, "O": 0.41, "Hf": 0.59, "Ba": 0.0, "Mg": 0.0}, "threshold_shift_V": -0.669, "largest_force_left_eV_per_angstrom": 0.114, "dopants": {"Ba": {"effective_coordination_number": 6.36, "oxygen_bond_angstrom": 2.752, "share_of_its_oxygens_on_Si": 0.62, "share_of_its_oxygens_on_Hf": 0.47}, "Mg": {"effective_coordination_number": 4.3, "oxygen_bond_angstrom": 2.01, "share_of_its_oxygens_on_Si": 0.52, "share_of_its_oxygens_on_Hf": 0.52}}, "Si_O_Si_bridges": 40, "oxygens_on_one_Si": 16, "O_O_bonds": 0}, "structure_from_the_learned_potentials": {"cell_angstrom": [10.5, 10.5, 30.0], "elements": "Si O O Si Si O O O O Si O O O Si O Si O Si O O O O Si O Si Si Si Si O O Si O O O Si Si Si Si O O O O Si O O O Si O O O O O O O O Si O O O O O O O O O Si O Si O Si O Si O O O Hf O O Hf O Hf Hf Hf O O Hf Hf O Hf O O O Hf O Hf O O O O O Hf Hf O O Hf O Hf O O O O O O Hf Hf O O Hf O O O O O Hf O Hf O O O Hf O Hf O O O Hf Hf O O Hf O O O O Ba O Mg Ba Mg Mg O O Mg O O O Ba O O Ba Ba O O Ba O O Mg Mg", "tags": "011110101110101011011100011100110011010010000101001111111101111000100001212211212121211222211211112122212211112111122122121122222212211212112121111111111111111111111111", "positions_angstrom": [[6.169, 8.598, 8.43], [1.068, 10.423, 11.581], [7.089, 3.077, 12.496], [0.26, 9.036, 11.36], [8.94, 0.473, 16.481], [3.147, 6.063, 6.67], [0.644, 5.213, 10.784], [7.966, 6.501, 5.927], [5.631, 7.841, 9.787], [8.805, 9.639, 13.82], [7.356, 0.84, 16.47], [3.481, 0.656, 8.09], [4.819, 8.088, 14.315], [1.668, 5.991, 7.361], [6.345, 8.061, 12.185], [1.436, 3.488, 6.061], [1.328, 7.736, 11.33], [1.971, 0.71, 12.726], [7.749, 8.847, 8.621], [1.395, 1.875, 13.703], [5.03, 1.329, 10.11], [8.78, 4.861, 11.48], [9.06, 3.06, 6.407], [9.16, 4.525, 7.052], [2.323, 1.757, 8.278], [7.359, 4.643, 12.261], [4.346, 6.64, 14.804], [1.694, 6.359, 10.44], [2.502, 4.258, 5.048], [5.231, 5.897, 5.27], [8.865, 7.931, 9.3], [7.438, 5.497, 13.7], [0.892, 1.212, 8.799], [1.892, 6.64, 8.84], [6.618, 7.118, 10.951], [1.878, 3.361, 14.223], [6.396, 6.218, 6.414], [10.037, 3.96, 10.894], [6.425, 4.864, 7.352], [9.197, 1.808, 7.44], [8.175, 8.372, 14.604], [5.918, 7.503, 7.27], [6.14, 3.351, 6.775], [2.119, 2.193, 6.725], [5.834, 2.175, 7.844], [2.92, 2.758, 9.45], [3.899, 4.96, 5.698], [3.137, 6.005, 11.146], [10.445, 3.09, 5.467], [4.702, 3.563, 6.026], [2.15, 4.392, 12.968], [3.169, 1.334, 11.803], [9.939, 3.334, 9.406], [9.45, 9.899, 17.532], [6.322, 5.547, 11.29], [3.851, 2.315, 10.714], [4.267, 3.638, 11.554], [8.965, 0.978, 10.008], [7.493, 2.953, 5.892], [5.552, 6.219, 15.855], [8.176, 7.224, 10.56], [10.082, 8.815, 9.906], [7.904, 0.219, 13.049], [9.209, 6.753, 8.258], [0.376, 6.528, 6.44], [5.028, 0.92, 8.509], [9.859, 8.884, 12.713], [9.854, 1.72, 8.923], [5.696, 10.062, 8.009], [9.309, 6.097, 6.81], [1.32, 4.409, 7.421], [3.549, 4.898, 12.297], [7.368, 10.007, 23.134], [8.607, 4.443, 16.507], [2.114, 2.272, 24.9], [5.618, 3.643, 23.424], [2.375, 8.853, 17.697], [1.9, 3.023, 17.373], [3.87, 6.227, 24.527], [0.39, 7.376, 15.942], [2.118, 3.642, 23.427], [3.937, 3.015, 16.928], [9.117, 8.893, 23.427], [3.333, 0.435, 19.862], [5.621, 5.081, 24.95], [7.335, 1.872, 20.896], [0.2, 7.014, 20.859], [7.366, 7.481, 22.943], [0.37, 6.228, 24.527], [0.365, 7.48, 22.942], [9.118, 7.523, 24.9], [9.19, 8.571, 21.366], [4.068, 2.066, 20.727], [5.62, 10.332, 24.95], [0.085, 2.16, 20.718], [0.289, 8.154, 19.311], [5.882, 6.114, 20.927], [5.717, 0.882, 20.533], [2.115, 7.522, 24.902], [2.865, 6.58, 15.367], [2.117, 8.892, 23.428], [7.37, 6.228, 24.526], [3.863, 7.48, 22.944], [0.652, 0.47, 19.698], [0.368, 0.979, 24.525], [0.368, 10.006, 23.136], [1.977, 9.552, 19.546], [7.578, 8.798, 19.216], [8.964, 0.838, 20.708], [3.301, 5.336, 17.785], [0.364, 2.23, 22.94], [0.693, 5.512, 17.94], [6.837, 5.641, 18.509], [10.462, 3.759, 17.008], [7.327, 7.761, 20.818], [9.118, 10.331, 24.95], [3.861, 2.23, 22.941], [7.253, 4.756, 20.17], [0.37, 4.757, 23.137], [2.119, 10.33, 24.951], [2.088, 3.063, 21.072], [5.615, 2.273, 24.896], [3.941, 3.204, 19.1], [4.09, 7.127, 20.856], [2.121, 5.08, 24.952], [3.868, 0.979, 24.525], [9.115, 2.273, 24.896], [3.868, 4.756, 23.137], [5.616, 7.522, 24.898], [9.118, 3.644, 23.424], [5.784, 3.438, 21.3], [7.369, 0.979, 24.523], [3.867, 10.006, 23.137], [2.048, 5.956, 20.484], [0.164, 3.417, 19.204], [5.617, 8.894, 23.426], [2.093, 4.307, 19.16], [7.364, 2.232, 22.94], [5.51, 8.615, 21.338], [1.883, 6.956, 17.067], [9.119, 5.082, 24.95], [8.943, 3.432, 21.334], [7.369, 4.759, 23.134], [3.294, 3.167, 14.965], [10.262, 6.214, 13.773], [4.37, 7.601, 19.017], [6.674, 7.438, 13.938], [5.779, 1.376, 14.359], [7.534, 2.769, 17.246], [8.553, 1.665, 11.811], [2.623, 10.126, 13.691], [9.629, 1.922, 16.842], [6.919, 4.812, 15.519], [4.124, 1.123, 16.715], [4.419, 5.636, 13.447], [10.191, 2.816, 11.969], [8.783, 7.29, 17.348], [0.684, 4.018, 15.093], [9.586, 0.013, 15.001], [1.668, 0.233, 16.072], [3.949, 8.757, 11.985], [5.881, 3.362, 16.297], [7.397, 2.946, 19.185], [5.399, 9.988, 18.305], [8.798, 6.153, 20.501], [2.214, 8.487, 21.248], [9.378, 9.788, 19.527], [5.085, 6.127, 17.854]]}, "structure_after_r2SCAN": {"cell_angstrom": [10.5, 10.5, 30.0], "elements": "Si O O Si Si O O O O Si O O O Si O Si O Si O O O O Si O Si Si Si Si O O Si O O O Si Si Si Si O O O O Si O O O Si O O O O O O O O Si O O O O O O O O O Si O Si O Si O Si O O O Hf O O Hf O Hf Hf Hf O O Hf Hf O Hf O O O Hf O Hf O O O O O Hf Hf O O Hf O Hf O O O O O O Hf Hf O O Hf O O O O O Hf O Hf O O O Hf O Hf O O O Hf Hf O O Hf O O O O Ba O Mg Ba Mg Mg O O Mg O O O Ba O O Ba Ba O O Ba O O Mg Mg", "tags": "011110101110101011011100011100110011010010000101001111111101111000100001212211212121211222211211112122212211112111122122121122222212211212112121111111111111111111111111", "positions_angstrom": [[6.169, 8.598, 8.43], [1.041, 10.287, 11.578], [7.061, 2.929, 12.348], [0.27, 8.897, 11.324], [8.912, -0.026, 16.343], [3.147, 6.063, 6.67], [0.599, 5.168, 10.764], [7.966, 6.501, 5.927], [5.632, 7.824, 9.779], [8.802, 9.366, 13.706], [7.332, 0.339, 16.236], [3.481, 0.656, 8.09], [4.812, 7.882, 14.425], [1.668, 5.991, 7.361], [6.285, 7.886, 12.208], [1.436, 3.488, 6.061], [1.361, 7.636, 11.29], [1.996, 0.561, 12.667], [7.749, 8.847, 8.621], [1.341, 1.685, 13.617], [5.052, 1.293, 10.103], [8.703, 4.784, 11.328], [9.06, 3.06, 6.407], [9.16, 4.525, 7.052], [2.323, 1.757, 8.278], [7.3, 4.497, 12.119], [4.35, 6.393, 14.8], [1.686, 6.267, 10.412], [2.502, 4.258, 5.048], [5.231, 5.897, 5.27], [8.849, 7.916, 9.296], [7.409, 5.28, 13.586], [0.892, 1.212, 8.799], [1.892, 6.64, 8.84], [6.598, 7.039, 10.916], [1.886, 3.142, 14.141], [6.396, 6.218, 6.414], [10.0, 3.91, 10.846], [6.425, 4.864, 7.352], [9.197, 1.808, 7.44], [8.155, 8.112, 14.495], [5.918, 7.503, 7.27], [6.14, 3.351, 6.775], [2.119, 2.193, 6.725], [5.834, 2.175, 7.844], [2.938, 2.752, 9.442], [3.899, 4.96, 5.698], [3.115, 5.848, 11.093], [10.445, 3.09, 5.467], [4.702, 3.563, 6.026], [2.131, 4.229, 12.914], [3.139, 1.226, 11.717], [9.961, 3.319, 9.356], [9.337, 9.338, 17.363], [6.288, 5.452, 11.168], [3.853, 2.241, 10.696], [4.3, 3.524, 11.558], [8.974, 0.96, 9.992], [7.493, 2.953, 5.892], [5.591, 5.859, 15.757], [8.155, 7.212, 10.555], [10.105, 8.756, 9.863], [7.95, -0.0, 12.953], [9.209, 6.753, 8.258], [0.376, 6.528, 6.44], [5.028, 0.92, 8.509], [9.858, 8.617, 12.628], [9.854, 1.72, 8.923], [5.696, 10.062, 8.009], [9.309, 6.097, 6.81], [1.32, 4.409, 7.421], [3.523, 4.758, 12.26], [7.328, 9.155, 22.889], [8.578, 3.938, 16.291], [2.074, 1.419, 24.655], [5.578, 2.791, 23.18], [2.297, 8.325, 17.447], [1.864, 2.433, 17.12], [3.83, 5.374, 24.282], [0.323, 6.734, 15.878], [2.077, 2.789, 23.182], [3.93, 2.579, 16.734], [9.077, 8.041, 23.182], [3.321, -0.253, 19.543], [5.58, 4.229, 24.706], [7.309, 1.12, 20.627], [0.126, 6.236, 20.579], [7.326, 6.629, 22.698], [0.33, 5.376, 24.282], [0.325, 6.628, 22.698], [9.077, 6.67, 24.655], [9.164, 7.763, 21.096], [4.057, 1.321, 20.488], [5.579, 9.479, 24.705], [0.051, 1.398, 20.498], [0.308, 7.403, 19.036], [5.754, 5.342, 20.641], [5.697, 0.136, 20.226], [2.074, 6.669, 24.657], [2.894, 6.213, 15.372], [2.077, 8.04, 23.184], [7.329, 5.376, 24.281], [3.822, 6.628, 22.699], [0.643, -0.287, 19.525], [0.328, 0.126, 24.28], [0.327, 9.153, 22.892], [1.993, 8.836, 19.343], [7.506, 8.071, 18.995], [8.925, 0.075, 20.467], [3.288, 4.656, 17.619], [0.324, 1.377, 22.696], [0.654, 4.873, 17.931], [6.778, 4.982, 18.295], [10.414, 3.252, 16.855], [7.25, 7.0, 20.566], [9.077, 9.479, 24.706], [3.821, 1.377, 22.696], [7.175, 4.022, 19.926], [0.329, 3.905, 22.892], [2.078, 9.478, 24.706], [2.063, 2.29, 20.873], [5.575, 1.42, 24.651], [3.905, 2.52, 18.908], [3.972, 6.369, 20.63], [2.08, 4.228, 24.707], [3.828, 0.126, 24.28], [9.075, 1.42, 24.651], [3.828, 3.904, 22.892], [5.575, 6.67, 24.654], [9.078, 2.791, 23.18], [5.749, 2.649, 21.063], [7.328, 0.127, 24.278], [3.827, 9.153, 22.892], [2.054, 5.21, 20.335], [0.173, 2.684, 19.019], [5.577, 8.041, 23.181], [2.062, 3.577, 19.013], [7.323, 1.38, 22.695], [5.468, 7.826, 21.108], [1.795, 6.387, 17.025], [9.079, 4.229, 24.706], [8.9, 2.639, 21.092], [7.328, 3.906, 22.89], [3.338, 2.909, 14.788], [10.219, 5.875, 13.617], [4.156, 7.003, 18.807], [6.641, 7.168, 13.918], [5.674, 0.946, 14.191], [7.496, 2.255, 16.994], [8.542, 1.558, 11.801], [2.718, 10.003, 13.608], [9.588, 1.412, 16.752], [6.884, 4.376, 15.312], [4.149, 0.683, 16.458], [4.414, 5.537, 13.353], [10.145, 2.806, 11.962], [8.648, 6.716, 17.099], [0.704, 3.766, 15.037], [9.659, -0.357, 14.881], [1.667, -0.137, 16.026], [3.896, 8.478, 12.017], [5.861, 2.908, 16.05], [7.342, 2.25, 18.934], [5.356, 9.363, 17.947], [8.746, 5.378, 20.243], [2.187, 7.744, 21.035], [9.361, 9.043, 19.321], [5.027, 5.567, 17.701]]}, "run_times": ["melt and quench of 2 cells with the learned potential PET-MAD, 64 runs (168 atoms): 2,081 to 5,093 s each on 4 vCPUs (AMD EPYC, Intel Xeon).", "r²SCAN relaxation, 127 runs (168 atoms): 87 to 958 s each on 16 vCPUs (AMD EPYC, Intel Xeon).", "HSE06 single point, 4 runs (168 atoms): 447 to 773 s each on 16 vCPUs (AMD EPYC, Intel Xeon)."]}